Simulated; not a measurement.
{"formula": "C9H12N2O6", "space_group": "P1", "property": "electric field gradients and quadrupole couplings", "method": {"name": "r²SCAN+rVV10", "program": "dft", "known_error": "In our tests on 74 crystals, 83 quadrupole couplings of various elements lay typically 10% from the measured ones, and within 25% four times in five, though small ones can be far off."}, "notes": ["The gradients are for atoms at rest. Vzz is the tensor's principal value of largest size. A coupling is the size of eQVzz/h, for the isotope's tabulated quadrupole moment Q (Stone, IAEA, INDC(NDS)-0833, 2021). A site's number counts its element's sites in the structure's order.", "Our tests had no ²H, and no ¹⁴N in a molecule. Where water or a CH₃, NH₃ or NH₄ group turns, a measured coupling is an average, and can be far smaller.", "The remaining notes are on the crystal's structure and ground state.", "In a crystal of molecules, the gap in r²SCAN+rVV10 was typically 35 to 45% narrower than by G₀W₀ in our tests."], "caution": "Some of these results are doubtful; see the notes after them.", "structure": {"cell": {"a": 5.014, "b": 6.853, "c": 14.604, "alpha": 82.75, "beta": 87.6, "gamma": 72.18}, "sites": [["C", "1a", 0, 0, 0], ["C", "1a", 0.0026, 0.7912, 0.1435], ["C", "1a", 0.2954, 0.7362, 0.1014], ["C", "1a", 0.2948, 0.1479, 0.5015], ["C", "1a", 0.3109, 0.0361, 0.3532], ["C", "1a", 0.3486, 0.3967, 0.6093], ["C", "1a", 0.3508, 0.8517, 0.427], ["C", "1a", 0.4202, 0.5083, 0.0971], ["C", "1a", 0.4095, 0.1838, 0.4035], ["C", "1a", 0.4546, 0.1981, 0.5746], ["C", "1a", 0.4861, 0.8604, 0.8039], ["C", "1a", 0.5706, 0.1069, 0.8979], ["C", "1a", 0.6404, 0.6951, 0.4265], ["C", "1a", 0.7018, 0.0658, 0.6071], ["C", "1a", 0.7704, 0.2983, 0.7065], ["C", "1a", 0.8223, 0.9511, 0.9314], ["C", "1a", 0.8766, 0.0124, 0.0979], ["C", "1a", 0.8922, 0.7656, 0.8986], ["H", "1a", 0.0393, 0.0081, 0.6952], ["H", "1a", -0.0056, 0.1095, 0.269], ["H", "1a", 0.0379, 0.1472, 0.9749], ["H", "1a", 0.082, 0.643, 0.919], ["H", "1a", 0.0748, 0.2438, 0.5036], ["H", "1a", 0.1167, 0.4212, 0.3472], ["H", "1a", 0.192, 0.775, 0.4211], ["H", "1a", 0.2367, 0.1581, 0.8093], ["H", "1a", 0.2721, 0.4491, 0.0649], ["H", "1a", 0.4288, 0.7942, 0.1416], ["H", "1a", 0.4348, 0.9947, 0.2911], ["H", "1a", 0.4609, 0.4292, 0.1677], ["H", "1a", 0.4535, 0.5719, 0.6995], ["H", "1a", 0.5527, 0.5226, 0.3414], ["H", "1a", 0.6378, 0.1397, 0.4047], ["H", "1a", 0.639, 0.4039, -0.0082], ["H", "1a", 0.6467, 0.0642, 0.0982], ["H", "1a", 0.6656, 0.5817, 0.4879], ["H", "1a", 0.7912, 0.5798, 0.8121], ["H", "1a", 0.7929, 0.9136, 0.5853], ["H", "1a", 0.8012, 0.7716, 0.4297], ["H", "1a", 0.8889, 0.6933, 0.1197], ["H", "1a", 0.9019, 0.2791, 0.1138], ["H", "1a", 0.8716, 0.7131, 0.2674], ["O", "1a", 0.0143, 0.7736, 0.2397], ["O", "1a", 0.0259, 0.1354, 0.3313], ["O", "1a", 0.1272, 0.5292, 0.5874], ["O", "1a", 0.2646, 0.842, 0.0096], ["O", "1a", 0.3141, 0.39, 0.3627], ["O", "1a", 0.3357, 0.8176, 0.7493], ["O", "1a", 0.3155, 0.9336, 0.515], ["O", "1a", 0.4817, 0.2839, 0.9207], ["O", "1a", 0.675, 0.4671, 0.0448], ["O", "1a", 0.6924, 0.5959, 0.3446], ["O", "1a", 0.9104, 0.3381, 0.7661], ["O", "1a", 0.9866, 0.1388, 0.1452], ["N", "1a", 0.4208, 0.0503, 0.8338], ["N", "1a", 0.5226, 0.4313, 0.6743], ["N", "1a", 0.7299, 0.7217, 0.8368], ["N", "1a", 0.8548, 0.1143, 0.671]], "relaxed_in": "r²SCAN+rVV10", "starting_structure": "a measured one from the Crystallography Open Database"}, "values": {"sites": {"C1": {"Vzz_1e21_V_per_m2": 3.4, "asymmetry": 0.23}, "C2": {"Vzz_1e21_V_per_m2": 2.82, "asymmetry": 0.35}, "C3": {"Vzz_1e21_V_per_m2": 3.96, "asymmetry": 0.04}, "C4": {"Vzz_1e21_V_per_m2": 3.44, "asymmetry": 0.31}, "C5": {"Vzz_1e21_V_per_m2": 3.18, "asymmetry": 0.16}, "C6": {"Vzz_1e21_V_per_m2": -3.08, "asymmetry": 0.93}, "C7": {"Vzz_1e21_V_per_m2": 4.02, "asymmetry": 0.1}, "C8": {"Vzz_1e21_V_per_m2": 3.86, "asymmetry": 0.18}, "C9": {"Vzz_1e21_V_per_m2": 3.54, "asymmetry": 0.53}, "C10": {"Vzz_1e21_V_per_m2": 1.12, "asymmetry": 0.52}, "C11": {"Vzz_1e21_V_per_m2": 2.24, "asymmetry": 0.49}, "C12": {"Vzz_1e21_V_per_m2": 3.09, "asymmetry": 0.93}, "C13": {"Vzz_1e21_V_per_m2": 3.91, "asymmetry": 0.17}, "C14": {"Vzz_1e21_V_per_m2": -3.62, "asymmetry": 0.62}, "C15": {"Vzz_1e21_V_per_m2": 2.22, "asymmetry": 0.37}, "C16": {"Vzz_1e21_V_per_m2": 0.84, "asymmetry": 0.86}, "C17": {"Vzz_1e21_V_per_m2": 3.24, "asymmetry": 0.31}, "C18": {"Vzz_1e21_V_per_m2": -3.57, "asymmetry": 0.74}, "H1": {"Vzz_1e21_V_per_m2": 2.69, "asymmetry": 0.22, "isotope": "2H", "quadrupole_coupling_size_MHz": 0.186, "highest_NQR_line_MHz": 0.149}, "H2": {"Vzz_1e21_V_per_m2": 3.49, "asymmetry": 0.18, "isotope": "2H", "quadrupole_coupling_size_MHz": 0.241, "highest_NQR_line_MHz": 0.192}, "H3": {"Vzz_1e21_V_per_m2": 2.57, "asymmetry": 0.05, "isotope": "2H", "quadrupole_coupling_size_MHz": 0.177, "highest_NQR_line_MHz": 0.135}, "H4": {"Vzz_1e21_V_per_m2": 2.76, "asymmetry": 0.06, "isotope": "2H", "quadrupole_coupling_size_MHz": 0.191, "highest_NQR_line_MHz": 0.146}, "H5": {"Vzz_1e21_V_per_m2": 2.56, "asymmetry": 0.04, "isotope": "2H", "quadrupole_coupling_size_MHz": 0.177, "highest_NQR_line_MHz": 0.134}, "H6": {"Vzz_1e21_V_per_m2": 3.66, "asymmetry": 0.15, "isotope": "2H", "quadrupole_coupling_size_MHz": 0.253, "highest_NQR_line_MHz": 0.199}, "H7": {"Vzz_1e21_V_per_m2": 2.71, "asymmetry": 0.06, "isotope": "2H", "quadrupole_coupling_size_MHz": 0.187, "highest_NQR_line_MHz": 0.143}, "H8": {"Vzz_1e21_V_per_m2": 2.62, "asymmetry": 0.2, "isotope": "2H", "quadrupole_coupling_size_MHz": 0.181, "highest_NQR_line_MHz": 0.145}, "H9": {"Vzz_1e21_V_per_m2": 2.63, "asymmetry": 0.08, "isotope": "2H", "quadrupole_coupling_size_MHz": 0.182, "highest_NQR_line_MHz": 0.14}, "H10": {"Vzz_1e21_V_per_m2": 2.62, "asymmetry": 0.05, "isotope": "2H", "quadrupole_coupling_size_MHz": 0.181, "highest_NQR_line_MHz": 0.138}, "H11": {"Vzz_1e21_V_per_m2": 2.67, "asymmetry": 0.08, "isotope": "2H", "quadrupole_coupling_size_MHz": 0.185, "highest_NQR_line_MHz": 0.142}, "H12": {"Vzz_1e21_V_per_m2": 2.58, "asymmetry": 0.07, "isotope": "2H", "quadrupole_coupling_size_MHz": 0.178, "highest_NQR_line_MHz": 0.137}, "H13": {"Vzz_1e21_V_per_m2": 2.8, "asymmetry": 0.19, "isotope": "2H", "quadrupole_coupling_size_MHz": 0.193, "highest_NQR_line_MHz": 0.154}, "H14": {"Vzz_1e21_V_per_m2": 3.21, "asymmetry": 0.16, "isotope": "2H", "quadrupole_coupling_size_MHz": 0.222, "highest_NQR_line_MHz": 0.175}, "H15": {"Vzz_1e21_V_per_m2": 2.52, "asymmetry": 0.07, "isotope": "2H", "quadrupole_coupling_size_MHz": 0.174, "highest_NQR_line_MHz": 0.134}, "H16": {"Vzz_1e21_V_per_m2": 3.27, "asymmetry": 0.17, "isotope": "2H", "quadrupole_coupling_size_MHz": 0.226, "highest_NQR_line_MHz": 0.179}, "H17": {"Vzz_1e21_V_per_m2": 2.6, "asymmetry": 0.07, "isotope": "2H", "quadrupole_coupling_size_MHz": 0.179, "highest_NQR_line_MHz": 0.138}, "H18": {"Vzz_1e21_V_per_m2": 2.69, "asymmetry": 0.08, "isotope": "2H", "quadrupole_coupling_size_MHz": 0.186, "highest_NQR_line_MHz": 0.143}, "H19": {"Vzz_1e21_V_per_m2": 2.59, "asymmetry": 0.23, "isotope": "2H", "quadrupole_coupling_size_MHz": 0.179, "highest_NQR_line_MHz": 0.145}, "H20": {"Vzz_1e21_V_per_m2": 2.7, "asymmetry": 0.08, "isotope": "2H", "quadrupole_coupling_size_MHz": 0.187, "highest_NQR_line_MHz": 0.144}, "H21": {"Vzz_1e21_V_per_m2": 2.71, "asymmetry": 0.09, "isotope": "2H", "quadrupole_coupling_size_MHz": 0.187, "highest_NQR_line_MHz": 0.144}, "H22": {"Vzz_1e21_V_per_m2": 2.55, "asymmetry": 0.05, "isotope": "2H", "quadrupole_coupling_size_MHz": 0.176, "highest_NQR_line_MHz": 0.134}, "H23": {"Vzz_1e21_V_per_m2": 3.16, "asymmetry": 0.15, "isotope": "2H", "quadrupole_coupling_size_MHz": 0.219, "highest_NQR_line_MHz": 0.172}, "H24": {"Vzz_1e21_V_per_m2": 3.27, "asymmetry": 0.18, "isotope": "2H", "quadrupole_coupling_size_MHz": 0.226, "highest_NQR_line_MHz": 0.18}, "O1": {"Vzz_1e21_V_per_m2": 16.5, "asymmetry": 0.93, "isotope": "17O", "quadrupole_coupling_size_MHz": 10.2, "highest_NQR_line_MHz": 2.73}, "O2": {"Vzz_1e21_V_per_m2": 16.1, "asymmetry": 0.98, "isotope": "17O", "quadrupole_coupling_size_MHz": 9.95, "highest_NQR_line_MHz": 2.64}, "O3": {"Vzz_1e21_V_per_m2": -15.0, "asymmetry": 0.19, "isotope": "17O", "quadrupole_coupling_size_MHz": 9.28, "highest_NQR_line_MHz": 2.76}, "O4": {"Vzz_1e21_V_per_m2": -18.5, "asymmetry": 0.99, "isotope": "17O", "quadrupole_coupling_size_MHz": 11.5, "highest_NQR_line_MHz": 3.04}, "O5": {"Vzz_1e21_V_per_m2": -16.7, "asymmetry": 0.86, "isotope": "17O", "quadrupole_coupling_size_MHz": 10.4, "highest_NQR_line_MHz": 2.8}, "O6": {"Vzz_1e21_V_per_m2": -11.6, "asymmetry": 0.93, "isotope": "17O", "quadrupole_coupling_size_MHz": 7.18, "highest_NQR_line_MHz": 1.92}, "O7": {"Vzz_1e21_V_per_m2": -18.7, "asymmetry": 0.98, "isotope": "17O", "quadrupole_coupling_size_MHz": 11.6, "highest_NQR_line_MHz": 3.07}, "O8": {"Vzz_1e21_V_per_m2": -13.6, "asymmetry": 0.5, "isotope": "17O", "quadrupole_coupling_size_MHz": 8.43, "highest_NQR_line_MHz": 2.42}, "O9": {"Vzz_1e21_V_per_m2": -15.8, "asymmetry": 0.94, "isotope": "17O", "quadrupole_coupling_size_MHz": 9.79, "highest_NQR_line_MHz": 2.61}, "O10": {"Vzz_1e21_V_per_m2": -16.1, "asymmetry": 0.89, "isotope": "17O", "quadrupole_coupling_size_MHz": 9.97, "highest_NQR_line_MHz": 2.68}, "O11": {"Vzz_1e21_V_per_m2": 11.7, "asymmetry": 0.88, "isotope": "17O", "quadrupole_coupling_size_MHz": 7.23, "highest_NQR_line_MHz": 1.95}, "O12": {"Vzz_1e21_V_per_m2": -15.9, "asymmetry": 0.94, "isotope": "17O", "quadrupole_coupling_size_MHz": 9.82, "highest_NQR_line_MHz": 2.62}, "N1": {"Vzz_1e21_V_per_m2": -5.85, "asymmetry": 0.48, "Vzz_axis": "at 88° to the line to its nearest atom, an H", "isotope": "14N", "quadrupole_coupling_size_MHz": 2.89, "highest_NQR_line_MHz": 2.52}, "N2": {"Vzz_1e21_V_per_m2": -5.76, "asymmetry": 0.49, "Vzz_axis": "at 90° to the line to its nearest atom, an H", "isotope": "14N", "quadrupole_coupling_size_MHz": 2.85, "highest_NQR_line_MHz": 2.49}, "N3": {"Vzz_1e21_V_per_m2": -5.62, "asymmetry": 0.55, "Vzz_axis": "at 90° to the line to its nearest atom, an H", "isotope": "14N", "quadrupole_coupling_size_MHz": 2.78, "highest_NQR_line_MHz": 2.46}, "N4": {"Vzz_1e21_V_per_m2": -5.82, "asymmetry": 0.53, "Vzz_axis": "at 89° to the line to its nearest atom, an H", "isotope": "14N", "quadrupole_coupling_size_MHz": 2.87, "highest_NQR_line_MHz": 2.53}}}, "ground_state": {"method": "r²SCAN+rVV10", "program": "dft", "energy_above_hull_meV_per_atom": 202, "magnetic_order": "none"}, "notes_on_the_results": {"notes": ["By Löwdin's projections, N1's p orbital along the axis of Vzz holds 1.55 electrons, and the two across it 1.25 each on average; N2's p orbital along the axis of Vzz holds 1.55 electrons, and the two across it 1.26 each on average; N4's p orbital along the axis of Vzz holds 1.54 electrons, and the two across it 1.25 each on average. These counts move charge from anions to cations, so they compare only between sites with like neighbours, and to about 0.03 electron. In our tests such counts followed large changes of a gradient, but not always those of about 10%.", "Where the asymmetry is near 1, Vzz's sign and axis say little.", "The remaining notes are on the crystal's structure and ground state.", "Its volume ends 5% smaller than in the measured structure from which it began. The calculation leaves out thermal and zero-point expansion."]}, "run_times": {"this_property": ["r²SCAN+rVV10 single point with electric field gradients (58 atoms, 96 k-points): 25 s on 16 vCPUs (AMD EPYC).", "r²SCAN+rVV10 single point (58 atoms, 96 k-points): 49 s on 16 vCPUs (AMD EPYC).", "Together these used 20 vCPU-minutes."]}}